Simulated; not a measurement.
{"step": "Mo(CH2CHCHCH2)2* → Mo(CH2CHCHCH2)(CH2CHCCH2)* + H*", "face": "Mo(110)", "about": "Part of a network of reactions for the thermal atomic layer deposition of Mo on itself. The slab was cut from the crystal at rev-vdW-DF2's lattice (a = 3.149 Å), and is 6.7 Å thick, with its lowest 50% of atoms held. In rev-vdW-DF2's tests of this slab with Cl, CO and an adatom, a finer k-mesh than the energies' moved an energy of adsorption by up to 0.03 eV (1.5%), a wider cell (where the site was the same) by 0.02 eV (0.8%), and more held layers by 0.02 eV (0.9%), where the percentages are of those energies' mean size. ", "method": "Plane-wave PAW DFT in our DFT code. rev-vdW-DF2 made the structures and vibrations, from starts that learned potentials proposed, and r²SCAN+rVV10, optB88-vdW and RPBE are single points on those structures. optB88-vdW is close kin to rev-vdW-DF2, so their agreement shows little, and RPBE has no dispersion, so it binds large fragments too weakly. A star marks what is adsorbed. Each fragment is alone in its cell on a clean face, where a film that grows is crowded and rough. Energies are electronic, with no zero-point energy unless they say so. The slab is Mo64, with its lowest 32 atoms held, in a cell of 1.12 nm² by 25 Å, with a dipole correction. Its k-mesh is 2×2 shifted for structures and 3×3 for energies, which are extrapolated from a Gaussian smearing of 0.2 eV. Each energy had a search for lower electronic states. rev-vdW-DF2's also tested for a magnet, and the other methods have spin only where it found one. Wavenumbers are with the slab held still, so by the reduced mass the stretch of a bond to one of its atoms is too low, by up to about half where that atom is much the lighter. Reactants and products are each at their lowest found, and apart, from runs that aren't among those timed here. Atoms count as bonded within 1.22 times the sum of their covalent radii plus 0.1 Å, and hollows of different stacking aren't told apart.", "search": "The learned potential PET-MAD began 18 scans and 40 guesses with the bonds half made, and refined the lowest, which it also tried at 24 other places. Another learned potential climbed from 32 copies of the lowest tops. A second search began from a low pose of Mo(CH2CHCHCH2)2* that DFT had relaxed. DFT tried 4 of the lowest paths, and a lower one may exist. Moves between sites and conformers are taken to be faster than the step. One calculator jumped between all these structures, which is the likely cause of any warning on its trajectory's energy.", "known_errors": ["Against 15 barriers of small molecules on Ru, Rh, Ir and NiAl, derived from measurements (three are those of functionals that match molecular beams, one of them RPBE), the mean absolute error was 0.41 eV (46% of the mean size) in rev-vdW-DF2, 0.50 (55%) in r²SCAN+rVV10, 0.35 (39%) in optB88-vdW and 0.16 (18%) in RPBE. On average rev-vdW-DF2 put the 7 from the gas 0.56 eV (77%) too low, the 5 splittings on the surface 0.29 eV (31%) too low and the 3 recombinations 0.28 eV (22%) too high. In rev-vdW-DF2, 29 differences between them of over 0.2 eV (0.87 on average) were 58% off, and 86% had the right sign. So rev-vdW-DF2 missed our pass mark (0.2 eV and 25%, with differences under 50% off and 85% right in sign). RPBE met it. Trends between faces are barely tested. No measured case had a halogen, a precursor or a large ligand, or was on Mo or a silicide.", "In all 26 whole reactions that were checked against tabulated enthalpies (of metal halides, carbonyls and RuO₄), all four methods put the way from the gaseous precursor to the film too far uphill, by a mean 1.6 to 1.9 eV a molecule (47% to 57% of the mean size). Their spread doesn't show this error, and how it's shared among the steps is unknown.", "A random 162 steps were searched again on PET-MAD alone, about three times as hard and from another seed. In rev-vdW-DF2 its top was over 0.1 eV lower (about 14% of a typical barrier) in 24, and that much higher in 11. Only 10 of the lower ones were converged saddles that lead to the products, and those were at most 0.5 eV lower.", "As a test of the program alone, VASP made r²SCAN+rVV10 single points on the same structures for 1099 steps of smaller fragments without spin. Its barriers differed from our DFT code's by a mean 0.004 eV (0.6% of their mean size), and by at most 0.03."], "outcome": "The top is a saddle that was converged on DFT's forces, with a negative curvature along its mode. DFT relaxations from its two sides gave the structures before and after it. Those could stop at 0.05 eV/Å, so either may be a shelf and no true minimum.", "top_above_the_reactants_eV": {"rev-vdW-DF2": 0.59, "r²SCAN+rVV10": 0.62, "optB88-vdW": 0.63, "RPBE": 0.64, "range": "0.05 eV, 8% of their mean size (0.04 eV without RPBE)"}, "reaction_energy_eV": {"rev-vdW-DF2": -0.32, "r²SCAN+rVV10": -0.41, "optB88-vdW": -0.28, "RPBE": -0.23, "range": "0.18 eV, 58% of their mean size (0.13 eV without RPBE)", "signs": "agree"}, "rates": {"about": "By transition-state theory, at kT/h over the highest in free energy of the top and the two sides, with no tunnelling, diffusion or count of equivalent paths. Where two fragments meet, a constant is per site, and is to be multiplied by both coverages. The adsorbate's atoms vibrate harmonically on a rigid slab, with imaginary modes and those under 50 cm⁻¹ raised to that, which understates the entropy of what is loosely bound.", "°C": [200, 300, 400], "forward": {"rev-vdW-DF2_zero_point_change_to_the_top_eV": -0.14, "rev-vdW-DF2_prefactor_over_the_top_at_300_°C_per_s": "8.7e+12", "log10_rate_constant_per_s": {"rev-vdW-DF2": [8.1, 9.0, 9.6], "r²SCAN+rVV10": [7.7, 8.7, 9.4], "optB88-vdW": [7.7, 8.6, 9.3], "RPBE": [7.5, 8.5, 9.2], "range": [0.6, 0.5, 0.4], "range_without_RPBE": [0.4, 0.4, 0.3]}}, "backward": {"rev-vdW-DF2_zero_point_change_to_the_top_eV": -0.04, "rev-vdW-DF2_prefactor_over_the_top_at_300_°C_per_s": "2.0e+13", "log10_rate_constant_per_s": {"rev-vdW-DF2": [4.0, 5.7, 6.9], "r²SCAN+rVV10": [2.7, 4.6, 5.9], "optB88-vdW": [4.0, 5.7, 6.9], "RPBE": [4.4, 6.0, 7.2], "range": [1.7, 1.4, 1.3], "range_without_RPBE": [1.3, 1.1, 1.0]}}}, "in_rev-vdW-DF2": {"apart": {"Mo(CH2CHCHCH2)2*": "Mo to 4 Mo; C to 1 Mo (×4); C to 3 Mo (×2); C to 2 Mo (×2); H to 1 Mo (×2)", "Mo(CH2CHCHCH2)(CH2CHCCH2)*": "Mo to 4 Mo; C to 1 Mo (×3); C to 2 Mo (×3); C to 3 Mo (×2); H to 1 Mo", "H*": "H to 3 Mo"}, "along_the_path": {"before": {"eV_against_the_top_on_the_structures_mesh": -0.6, "parting_C5–H6_Å": 1.14, "bonded": "Mo to 4 Mo; C to 1 Mo (×4); C to 3 Mo (×2); C to 2 Mo (×2); H to 1 Mo (×2)"}, "top": {"eV_against_the_top_on_the_structures_mesh": 0.0, "parting_C5–H6_Å": 1.67, "bonded": "Mo to 4 Mo; C to 1 Mo (×4); C to 3 Mo (×2); H to 1 Mo (×3); C to 2 Mo (×2)"}, "after": {"eV_against_the_top_on_the_structures_mesh": -0.9, "parting_C5–H6_Å": 3.06, "bonded": "Mo to 4 Mo; C to 1 Mo (×4); C to 3 Mo (×2); H to 3 Mo; C to 2 Mo (×2); H to 1 Mo (×2)"}}, "at_the_top": {"bonds_to_the_slab_Å": {"Mo1–Mo(s)": [2.44, 2.44, 2.83, 2.84], "C2–Mo(s)": [2.31], "C5–Mo(s)": [2.26, 2.32, 2.44], "H6–Mo(s)": [1.79], "C7–Mo(s)": [2.26], "C9–Mo(s)": [2.33, 2.37], "H11–Mo(s)": [2.04], "C12–Mo(s)": [2.32, 2.4], "C15–Mo(s)": [2.15], "C17–Mo(s)": [2.45, 2.5, 2.6], "H18–Mo(s)": [2.16], "C19–Mo(s)": [2.22]}, "own_bonds_Å": {"Mo1–C2": 2.28, "C2–C5": 1.51, "C5–C7": 1.44, "C7–C9": 1.45, "C9–H11": 1.15, "Mo1–C15": 2.48, "C12–C15": 1.49, "C15–C17": 1.48, "C17–C19": 1.47}, "bader_charge_e": -2.34, "bader_charges_e": {"Mo1": 0.3, "C2": -0.38, "C5": -0.41, "C7": -0.14, "C9": -0.36, "C12": -0.35, "C15": -0.29, "C17": -0.28, "C19": -0.26}, "work_function_eV": {"clean": 4.84, "with_it": 3.83}, "d_band_centre_of_the_bonded_atoms_when_clean_eV": -0.21, "largest_move_of_a_slab_atom_Å": 0.17, "wavenumbers_cm-1": "876i 96 124 133 148 162 200 214 232 253 297 298 329 357 366 370 424 453 476 477 524 534 540 599 617 660 693 743 763 836 859 908 940 943 973 1008 1026 1033 1038 1065 1089 1100 1142 1153 1191 1258 1323 1324 1341 1361 1372 1632 2442 2573 2625 2674 2812 2908 2952 2957 2983 3013 3041", "structure_Å": "Mo1 0.00 0.00 1.86; C2 1.73 -1.40 2.34; H3 1.04 -2.09 2.86; H4 2.08 -0.59 3.02; C5 2.91 -2.15 1.77; H6 2.26 -3.68 1.88; C7 4.19 -1.78 2.30; H8 4.23 -1.02 3.09; C9 5.41 -2.46 1.91; H10 6.31 -2.12 2.45; H11 5.34 -3.59 2.03; C12 -3.23 0.99 2.01; H13 -4.08 1.69 2.25; H14 -3.39 0.02 2.50; C15 -1.89 1.55 2.30; H16 -1.34 1.16 3.20; C17 -1.66 2.98 1.98; H18 -2.58 3.62 2.14; C19 -0.40 3.65 2.34; H20 0.35 3.02 2.85; H21 -0.52 4.63 2.82; Mo(s) -1.87 1.29 0.16; Mo(s) -0.95 -1.29 0.02; Mo(s) 0.92 1.32 0.03; Mo(s) 1.77 -1.25 0.04; Mo(s) 2.70 -3.79 0.15; Mo(s) 4.49 -1.27 0.12; Mo(s) 5.49 -3.86 0.01; Mo(s) -4.57 1.35 0.06; Mo(s) -2.77 3.90 0.01; Mo(s) -0.01 3.87 0.17"}}, "run_times": ["a search for a fragment's poses with the learned potential PET-MAD (85 atoms): 725 s on 16 vCPUs (AMD EPYC).", "a search for a step's saddles with the learned potential PET-MAD, 2 runs (85 atoms): 561 to 1,011 s each on 16 vCPUs (AMD EPYC).", "rev-vdW-DF2 search for a saddle and its ends in our DFT code, with the learned potential PET-MAD choosing the steps, 2 runs (85 atoms): 907 to 1,691 s each on 16 vCPUs (AMD EPYC, Intel Xeon).", "rev-vdW-DF2 relaxation of a slab in our DFT code (64 atoms): 29 s on 16 vCPUs (AMD EPYC).", "rev-vdW-DF2 single point on a slab in our DFT code, with a search for lower electronic states, 3 runs (64 to 85 atoms): 20 to 555 s each on 16 vCPUs (AMD EPYC, Intel Xeon).", "r²SCAN+rVV10 single point on a slab in our DFT code, with a search for lower electronic states, 2 runs (64 to 85 atoms): 166 to 322 s each on 16 vCPUs (AMD EPYC, Intel Xeon).", "optB88-vdW single point on a slab in our DFT code, with a search for lower electronic states, 2 runs (64 to 85 atoms): 41 to 106 s each on 16 vCPUs (AMD EPYC, Intel Xeon).", "RPBE single point on a slab in our DFT code, with a search for lower electronic states, 2 runs (64 to 85 atoms): 45 to 192 s each on 16 vCPUs (AMD EPYC, Intel Xeon).", "searches for saddles and their ends with a learned potential, and not DFT (85 atoms): 25 s on one shared H100.", "rev-vdW-DF2 force constants of an adsorbate by finite differences in our DFT code, 4 runs (85 atoms): 569 to 1,966 s each on 16 vCPUs (AMD EPYC, Intel Xeon)."]}